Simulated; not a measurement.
{"formula": "BaPdAgSb2", "space_group": "P4/nmm", "property": "orbital make-up of the electronic states", "method": {"name": "r²SCAN+rVV10, with Löwdin's projections of the states", "program": "our DFT code", "known_error": "In our tests on 61 crystals, our DFT code and VASP agreed within 0.05 eV on a centre and 1 point on a share nine times in ten, but another choice of orbitals often changes a share by 10 to 60% of itself, and typically moves a centre by 0.1 eV, or by 0.3 for an early metal's d and 0.7 for a metal's p."}, "notes": ["Our DFT code projects the states on free atoms' orbitals, made orthogonal by Löwdin's method, and our own script averages over energy, so counts and shares are approximate.", "A shell's centre is the mean energy of the middle 80% of its filled states, over all its element's atoms, and its marks are the means around their 10% and 90% points. Its count includes its share of the bonds, so a formally empty shell has one too.", "Energies are from the Fermi level, and states are counted down to −12 eV, or −17 for Ba 5p, Sb 5s and Sb 5p. A shell may have gaps between its marks, so its centre is a mean and needn't be a level. Weight in a distant band can pull a mark far out, and the centre too.", "Densities of states are of both spins, and are converged to about 5%, except beside narrow peaks and in dips. Those at the Fermi level are averaged over about 0.1 eV, so beside a steep edge they take in its tail.", "The rest of the states lies in shells that aren't named, such as most elements' outer s, or in no orbital, as between the atoms. Most metals' empty p shells aren't projected on, so their neighbours' counts and shares take in part of that weight.", "The empty d shell of Ba is projected on for the shares, and not for the counts.", "The d shell of Ba is wide enough to take in part of the neighbours' states, so its weight at the Fermi level can be too high.", "These states are calculated without spin–orbit coupling, which would split Ba 5p and Sb 5p."], "structure": {"origin_choice": 2, "cell": {"a": 4.829, "c": 10.962}, "sites": [["Ba", "2c", 0.25, 0.25, 0.2398], ["Pd", "2a", 0.75, 0.25, 0], ["Ag", "2c", 0.25, 0.25, 0.6374], ["Sb", "2b", 0.75, 0.25, 0.5], ["Sb", "2c", 0.25, 0.25, 0.8878]], "relaxed_in": "r²SCAN+rVV10", "starting_structure": "a calculated one from the Open Quantum Materials Database"}, "values": {"filled_shells": {"Ba 5p": {"electrons_per_atom": 6.0, "centre_eV": -13.67, "lower_mark_eV": -13.8, "upper_mark_eV": -13.1}, "Pd 4d": {"electrons_per_atom": 9.4, "centre_eV": -3.04, "lower_mark_eV": -4.3, "upper_mark_eV": -1.5}, "Ag 4d": {"electrons_per_atom": 9.8, "centre_eV": -5.32, "lower_mark_eV": -5.9, "upper_mark_eV": -4.1}, "Sb 5s": {"electrons_per_atom": 1.7, "centre_eV": -9.51, "lower_mark_eV": -10.8, "upper_mark_eV": -4.0}, "Sb 5p": {"electrons_per_atom": 3.9, "centre_eV": -2.99, "lower_mark_eV": -5.9, "upper_mark_eV": -0.6}}, "states_at_the_fermi_level_per_eV_per_atom": 0.41, "mean_states_per_eV_per_atom_in_ranges_from_the_fermi_level": {"−1.5 to 0 eV": 0.51, "−0.3 to 0 eV": 0.44, "0 to 0.3 eV": 0.42, "0 to 1.5 eV": 0.29}, "shares_at_the_fermi_level_percent": {"Sb 5p": 46, "Ba 5d": 19, "Pd 4d": 19, "Sb 5s": 4, "Ag 4d": 3, "the rest": 8}, "states_at_the_fermi_level_per_eV_per_atom_of_its_element": {"Ba 5d": 0.39, "Pd 4d": 0.39, "Ag 4d": 0.065, "Sb 5s": 0.044, "Sb 5p": 0.47}}, "ground_state": {"method": "r²SCAN+rVV10", "program": "our DFT code", "energy_above_hull_meV_per_atom": 82, "magnetic_order": "none"}, "notes_on_the_results": {"notes": ["Within 1.5 eV of the Fermi level the density of states, per eV and atom and averaged over about 0.1 eV, is highest (0.61) at −1.35 eV. Within 1.5 eV of the Fermi level it is lowest (0.14) at +1.40 eV.", "The remaining notes are on the crystal's structure and ground state.", "The crystal lies 82 meV per atom above another structure of this formula, one from OQMD in space group P4/nmm too but with its atoms arranged differently."]}, "run_times": {"this_property": ["Our DFT code, r²SCAN+rVV10 single point with density of states, 2 runs (10 atoms, 256 k-points, 1,176-point k-mesh for the density of states): 36 to 40 s each on 16 vCPUs (Intel Xeon).", "Of these, the runs added for the analysis of the shells (methods run: r²SCAN+rVV10) used 11 vCPU-minutes.", "Of these, the runs added for the analysis of the Fermi level (methods run: r²SCAN+rVV10) used 9.6 vCPU-minutes.", "A calculation may also rest on runs that weren't added for it."]}}